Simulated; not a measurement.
{"formula": "Ni3Ir3Ga2", "space_group": "Pmmm", "property": "relaxed structure and formation energy", "method": {"name": "r²SCAN", "program": "our DFT code", "known_error": "On magnetic metals in our tests, it missed measured formation enthalpies by 0.08 eV per atom and volumes by 2% on average. Its competing phases and elements may have used any of our builds. Put on one zero, their energies agreed within 0.13 meV per atom in nine of ten, but about one magnetic run in fifty ended in another state."}, "notes": ["A learned potential took the relaxation's first steps, and DFT finished it. No distortion of lower symmetry was looked for, except any that an order of spins or orbitals brings, so the crystal may be unstable against one.", "The values with spin–orbit coupling rest on a further run, with no atom moved and the spins started along c. All the others leave it out. In our tests on six compounds, our DFT code and VASP differed by 0.01 eV per atom on average in the coupling's effect on the formation energy.", "The hull is built from a list of measured and predicted phases of these elements, in the same method. Most of those were relaxed by a learned potential and then loosely by DFT, which in a few left the potential's cell as it was.", "In our tests the cohesive energies of 22 transition metals missed by 0.4 eV per atom on average, and a compound carries its elements' errors in proportion.", "The states at the Fermi level are averaged over about 0.1 eV.", "A label such as Ni1 counts that element's sites, in the structure's order.", "The formation energy is relative to ferromagnetic fcc Ni, fcc Ir and α-Ga.", "Our list of phases has no other structure of this formula, so none was compared.", "r²SCAN can give a metal moments that are too large, or that the real one lacks, and can choose the wrong order."], "caution": "Some of these results are doubtful; see the notes after them.", "values": {"formation_energy_eV_per_atom": -0.204, "energy_above_hull_meV_per_atom": 48, "cohesive_energy_eV_per_atom": 5.33, "band_gap_eV": 0.0, "states_at_fermi_level_per_eV_per_atom": 0.57, "unenhanced_sommerfeld_coefficient_mJ_per_K2_per_mol_of_atoms": 1.33, "density_g_per_cm3": 14.55, "volume_Å3_per_atom": 12.73, "magnetic_order": "antiferromagnetic", "kind_of_order_is_decided_in_this_method": false, "net_moment_μB_per_formula_unit": 0.0, "formation_energy_with_spin_orbit_eV_per_atom": -0.194, "band_gap_with_spin_orbit_eV": 0.0, "states_at_fermi_level_with_spin_orbit_per_eV_per_atom": 0.6, "dimensions_of_bonding": 3, "is_polar": false, "nearest_neighbours_Å": {"Ni–Ni": 2.51, "Ni–Ir": 2.52, "Ir–Ga": 2.53}, "neighbours": {"Ni1": "4 Ni at 2.51 Å, 4 Ga at 2.53 Å and 6 Ir (2 at 2.93 and 4 at 2.95 Å)", "Ni2": "3 Ni (2 at 2.51 and 1 at 2.82 Å), 6 Ir (2 at 2.52 and 4 at 2.58 Å) and 4 Ga at 2.95 Å", "Ir1": "4 Ga at 2.57 Å, 6 Ni (4 at 2.58 and 2 at 2.93 Å) and 4 Ir at 2.95 Å", "Ir2": "8 Ni (4 at 2.52 and 4 at 2.95 Å), 4 Ga at 2.53 Å and 2 Ir at 2.93 Å", "Ir3": "4 Ga at 2.56 Å, 4 Ni at 2.58 Å and 6 Ir (2 at 2.93 and 4 at 2.95 Å)", "Ga": "6 Ir (2 at 2.53, 2 at 2.56 and 2 at 2.57 Å), 6 Ni (2 at 2.53 and 4 at 2.95 Å) and 2 Ga at 2.86 and 2.99 Å"}, "lowest_mixture_of_other_formulas": [{"formula": "Ni3Ga", "space_group": "Pm-3m", "share_of_atoms": 0.464, "formation_energy_eV_per_atom": -0.278, "structure_is_from": "the Materials Project"}, {"formula": "NiIr6Ga5", "space_group": "Immm", "share_of_atoms": 0.321, "formation_energy_eV_per_atom": -0.382, "structure_is_from": "Alexandria"}, {"formula": "Ir", "share_of_atoms": 0.214}], "energy_above_that_mixture_meV_per_atom": 48}, "structure": {"cell": {"a": 4.164, "b": 4.177, "c": 5.855}, "sites": [["Ni", "1a", 0, 0, 0], ["Ni", "2s", 0.5, 0, 0.2407], ["Ir", "1c", 0, 0, 0.5], ["Ir", "1f", 0.5, 0.5, 0], ["Ir", "1h", 0.5, 0.5, 0.5], ["Ga", "2r", 0, 0.5, 0.2444]], "relaxed_in": "r²SCAN", "before_relaxation": {"source": "a calculated one from the Alexandria database", "space_group": "Pmmm", "cell": {"a": 4.202, "b": 4.215, "c": 5.907}, "sites": [["Ni", "1a", 0, 0, 0], ["Ni", "2s", 0.5, 0, 0.2412], ["Ir", "1c", 0, 0, 0.5], ["Ir", "1f", 0.5, 0.5, 0], ["Ir", "1h", 0.5, 0.5, 0.5], ["Ga", "2r", 0, 0.5, 0.2438]]}}, "notes_on_the_results": {"notes": ["The magnetic order is undecided, since the lowest states are too close to rank with confidence."]}, "run_times": {"relaxation_and_ground_state": ["The learned potential PET-OMat, first guess at the structure, which DFT may not use (8 atoms): 8 s on 4 vCPUs (AMD EPYC).", "Our DFT code, r²SCAN single point, 23 runs: from 15 s (8 atoms, 294 k-points, light settings) to 68 s (16 atoms, 144 k-points, spin-polarised, light settings) on 4 vCPUs (Intel Xeon), summing to 15 min.", "Our DFT code, r²SCAN single point, 9 runs (spin-polarised): from 10 s (16 atoms, 144 k-points, light settings) to 37 s (16 atoms, 420 k-points) on 16 vCPUs, summing to 2.8 min.", "Our DFT code, r²SCAN relaxation, 4 runs (spin-polarised): from 11 s (8 atoms, 392 k-points, 6 steps) to 27 s (16 atoms, 200 k-points, 5 steps) on 16 vCPUs (AMD EPYC), summing to 73 s.", "Our DFT code, r²SCAN single point, 2 runs (16 atoms, 144 k-points, spin-polarised, light settings): 22 to 24 s each on 16 vCPUs (AMD EPYC).", "Our DFT code, r²SCAN single point with band energies (16 atoms, 420 k-points, bands at 204 k-points, spin-polarised): 55 s on 16 vCPUs (AMD EPYC).", "Our DFT code, r²SCAN single point with density of states (16 atoms, 108 k-points, 864-point k-mesh for the density of states, spin-polarised): 23 s on 16 vCPUs (AMD EPYC).", "Our DFT code, r²SCAN+SOC single point with density of states (16 atoms, 108 k-points, 864-point k-mesh for the density of states): 83 s on 16 vCPUs (AMD EPYC).", "Together these used 3.0 vCPU-hours."]}}